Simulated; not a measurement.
{"formula": "Fe2RhIr3", "space_group": "Cmcm", "property": "electric field gradients and quadrupole couplings", "method": {"name": "r²SCAN", "program": "dft", "known_error": "These runs use the DFT code's usual PAW data, as the ground state did."}, "notes": ["The gradients are for atoms at rest. Vzz is the tensor's principal value of largest size. A coupling is the size of eQVzz/h, for the isotope's tabulated quadrupole moment Q (Stone, IAEA, INDC(NDS)-0833, 2021). A site's number counts its element's sites in the structure's order.", "Spin–orbit coupling is left out, which can move the gradients at and beside Ir. In our tests it moved some heavy elements' by next to nothing, and Bi's in Bi₂Se₃ by over half.", "The gradients are those of the magnetic state, whose order, uneven filling of the orbitals or slight distortion can give a site a gradient or an asymmetry that the structure's symmetry forbids. Where it makes a site's atoms differ, the largest is given. An NQR line leaves out the hyperfine field of that order, which would split it.", "The remaining notes are on the crystal's structure and ground state.", "r²SCAN puts the magnetic metals Cr, Fe and Co too low in energy beside many of their compounds, so one that has been made can seem unstable, most of all where that element is among its competing phases.", "r²SCAN can give a metal moments that are too large, or that the real one lacks, and can choose the wrong order."], "caution": "Some of these results are doubtful; see the notes after them.", "values": {"sites": {"Fe": {"Vzz_1e21_V_per_m2": -0.57, "asymmetry": 0.48}, "Rh": {"Vzz_1e21_V_per_m2": 1.13, "asymmetry": 0.49}, "Ir1": {"Vzz_1e21_V_per_m2": 7.7, "asymmetry": 0.7, "Vzz_axis": "at 36° to its shortest bond (to Fe)", "isotope": "191Ir", "quadrupole_coupling_size_MHz": 152, "highest_NQR_line_MHz": 82.0}, "Ir2": {"Vzz_1e21_V_per_m2": -5.48, "asymmetry": 0.95, "Vzz_axis": "at 66° to its shortest bond (to Fe)", "isotope": "191Ir", "quadrupole_coupling_size_MHz": 108, "highest_NQR_line_MHz": 61.6}}}, "structure": {"cell": {"a": 8.104, "b": 4.662, "c": 8.624}, "sites": [["Fe", "8g", 0.1667, 0.1668, 0.25], ["Rh", "4c", 0, 0.6668, 0.25], ["Ir", "4a", 0, 0, 0], ["Ir", "8e", 0.3307, 0, 0]], "relaxed_in": "r²SCAN", "starting_structure": "a calculated one from the Alexandria database"}, "ground_state": {"method": "r²SCAN", "program": "dft", "energy_above_hull_meV_per_atom": 38, "magnetic_order": "antiferromagnetic"}, "notes_on_the_results": {"notes": ["By Löwdin's projections in the DFT code, Ir1's d orbitals hold 7.96 electrons, and dxy + dx²−y² − (dxz + dyz)/2 − dz² is −0.09, with z along the axis of Vzz; Ir2's d orbitals hold 7.96 electrons, and dxy + dx²−y² − (dxz + dyz)/2 − dz² is +0.06, with z along the axis of Vzz. These counts move charge from anions to cations, so they compare only between sites with like neighbours, and to about 0.03 electron. A positive imbalance makes Vzz more positive, but uneven p orbitals, which aren't counted, often outweigh it.", "The gradient at Ir1 and Ir2 is less sure than the known error says.", "At Fe and Rh, a coarser mesh of k-points may change the gradient by up to a quarter, or by 0.04 × 10²¹ V/m² where it is small.", "Where the asymmetry is near 1, Vzz's sign and axis say little."]}, "run_times": {"this_property": ["r²SCAN single point with electric field gradients (12 atoms, 1,200 k-points, spin-polarised): 2.1 min on 16 vCPUs (Intel Xeon).", "r²SCAN single point with electric field gradients on a coarser k-mesh as a check (12 atoms, 540 k-points, spin-polarised): 2.7 min on 4 vCPUs (Intel Xeon).", "r²SCAN single point (12 atoms, 540 k-points, spin-polarised): 1.8 min on 16 vCPUs (Intel Xeon).", "Together these used 73 vCPU-minutes."]}}